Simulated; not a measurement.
{"formula": "ErAgS2", "space_group": "I4_1md", "property": "electronic permittivity and Born charges", "method": {"name": "HSE06 perturbation theory, with the ions held, on the structure from r²SCAN", "program": "our DFT code", "known_error": "In our tests of HSE06 on 19 crystals without moments, the electronic permittivity was typically 2% from the measured one, and at worst 35% too low, but no tested crystal had 4f in the core."}, "notes": ["The indices and the reflectance, at normal incidence, hold well below the gap and above the vibrations, and the polarisability is by Clausius and Mossotti's relation. A single permittivity is a mean over directions, and the single index and the reflectance follow from the mean electronic permittivity. The principal indices are listed lowest first, and the birefringence is their spread.", "Tensors have x along a and y in the plane of a and b, and a Born tensor is that of the atom at its site's listed position, with a row for each direction of the field. An element's sites are numbered in the structure's order.", "The structure's stability wasn't tested in HSE06.", "The remaining notes are on the crystal's structure and ground state.", "A real form can lie above another if it is made at high pressure or temperature. DFT can also misrank two forms, as r²SCAN puts rutile above anatase, and hcp Co above bcc.", "Er is calculated as trivalent, with its 4f electrons held in the core, so their moment and levels are left out. Its PAW file is pslibrary's, regenerated with an added f projector that was set by agreement with VASP.", "r²SCAN puts Cu's and Ag's filled d levels too high, so such a compound's gap is typically 0.6 to 1.1 eV too narrow, and can close."], "caution": "Some of these results are doubtful; see the notes after them.", "values": {"electronic_permittivity": 6.42, "refractive_index": 2.53, "principal_refractive_indices": [2.458, 2.571, 2.571], "birefringence": 0.113, "reflectance_below_the_gap": 0.188, "electronic_polarisability_Å3_per_formula_unit": 13.2, "electronic_permittivity_tensor": [[6.61, 0, 0], [0, 6.61, 0], [0, 0, 6.04]], "born_charges_e": [{"site": "Ag", "mean": 1.3, "tensor": [[1.34, 0, 0], [0, 1.43, 0], [0, 0, 1.12]]}, {"site": "Er", "mean": 4.1, "tensor": [[4.16, 0, 0], [0, 4.21, 0], [0, 0, 3.93]]}, {"site": "S1", "mean": -2.66, "tensor": [[-3.5, 0, 0], [0, -1.91, 0], [0, 0, -2.57]]}, {"site": "S2", "mean": -2.73, "tensor": [[-1.99, 0, 0], [0, -3.73, 0], [0, 0, -2.47]]}]}, "structure": {"cell": {"a": 5.374, "c": 11.9}, "sites": [["Ag", "4a", 0, 0, 0], ["Er", "4a", 0, 0, 0.462], ["S", "4a", 0, 0, 0.2318], ["S", "4a", 0, 0, 0.6878]], "relaxed_in": "r²SCAN", "starting_structure": "a calculated one from the Materials Project"}, "ground_state": {"method": "r²SCAN", "program": "our DFT code", "energy_above_hull_meV_per_atom": 18, "magnetic_order_without_4f_moments": "none"}, "notes_on_the_results": {"notes": ["The field's k-mesh was a little too coarse. So HSE06's response is corrected by two thirds of the change that r²SCAN shows from that mesh to a converged one, since HSE06's electronic permittivity changed by about that share in our tests. Uncorrected, the mean electronic permittivity is 6.22.", "Where the gap without exact exchange is narrow or closed, as it is here, HSE06's electronic permittivity can be far off.", "The remaining notes are on the crystal's structure and ground state.", "The crystal lies 18 meV per atom above another structure of this formula, one built by analogy in space group Pnma."]}, "run_times": {"this_property": ["Our DFT code, HSE06 single point (8 atoms, 32 k-points): 39 s on 16 vCPUs (AMD EPYC).", "Our DFT code, HSE06 DFPT permittivity and Born charges with their ground state (8 atoms, 32 k-points): 4.9 min on 16 vCPUs (AMD EPYC).", "Our DFT code, r²SCAN DFPT permittivity and Born charges with their ground state, 2 runs (8 atoms): 50 s (32 k-points) and 3.9 min (75 k-points, 144-point k-mesh for the field's response in a reduced basis, 672-point k-mesh for the sum of the electric susceptibility) on 4 vCPUs (AMD EPYC).", "Together these used 1.8 vCPU-hours."]}}